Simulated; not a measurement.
{"formula": "HoN", "space_group": "Fm-3m", "property": "relaxed structure and ground state", "method": {"name": "PBE", "program": "VASP 6.6.1", "in_general": "The crystal is relaxed with density functional theory in VASP, a plane-wave PAW code, using PBE, a GGA functional, with spin. DFT starts from a learned potential's guess (PET-MAD or PET-OMat) where that lies near the starting structure, and from the starting structure too where the guess goes far. A few collinear magnetic orders are tried wherever a moment survives, and the relaxation keeps the starting symmetry unless such an order lowers it. All this is at 0 K, for perfectly ordered crystals, without zero-point energy, spin–orbit coupling, a Hubbard U or long-range dispersion forces. VASP gives the energies, forces and stresses, and our own optimiser moves the atoms and the cell, with the stress corrected for the finite cutoff.", "caveats": ["Holding 4f in the core can leave false steps in formation energy against La and Lu, which keep it in the valence. We haven't measured them in PBE. A frozen 4f shell overstates the lanthanides' contraction. In our r²SCAN tests against measured cells, insulators' volumes were typically 2% too large with Pr or Nd and 1 to 2% too small with Dy to Tm, against 0.5% too large with Y, La or Lu.", "Our PAW files hold the 4f electrons of Ho in the core, as those of a trivalent ion, so its 4f moments and levels are left out unless a method treats that shell by name."]}, "notes": ["Ho is calculated as trivalent, with its 4f electrons held in the core, so their moment and levels are left out.", "Holding 4f in the core can leave false steps in formation energy against La and Lu, which keep it in the valence. We haven't measured them in PBE. A frozen 4f shell overstates the lanthanides' contraction. In our r²SCAN tests against measured cells, insulators' volumes were typically 2% too large with Pr or Nd and 1 to 2% too small with Dy to Tm, against 0.5% too large with Y, La or Lu."], "structure": {"cell": {"a": 4.876}, "sites": [["Ho", "4a", 0, 0, 0], ["N", "4b", 0.5, 0.5, 0.5]], "relaxed_in": "PBE", "starting_structure": "a measured one from the Crystallography Open Database", "before_relaxation": {"space_group": "Fm-3m", "cell": {"a": 4.87}, "sites": [["Ho", "4a", 0, 0, 0], ["N", "4b", 0.5, 0.5, 0.5]]}}, "values": {"volume_Å3_per_atom": 14.49, "density_g_per_cm3": 10.25, "formation_energy_eV_per_atom": -1.723, "band_gap_eV": 0.09, "least_direct_gap_eV": 0.48, "magnetic_order_without_4f_moments": "none"}, "measured": ["Measured at an unlisted temperature: a = 4.870 Å (Child et al., Physical Review 131, 922, 1963; COD 1537714). The relaxed volume is 0.4% larger."], "notes_on_the_results": {"notes": ["Relaxed HoN: space group Fm-3m, 2 atoms in the primitive cell, 14.49 Å³ per atom, 10.25 g/cm³", "Neighbours: Ho has 6 N at 2.44 Å and 12 Ho at 3.45 Å [HoN₆ octahedron]. N has 6 Ho at 2.44 Å.", "Formation energy: −1.723 eV per atom, from hcp Ho (space group P6_3/mmc) and N₂ molecules.", "Magnetism: no moments. No lower state came from starting with parallel spins. Ho's 4f moment is left out, since its 4f electrons are held in the core.", "Band gap (PBE): 0.09 eV, indirect, from Γ to X. The least direct gap is 0.48 eV, at X."]}, "run_times": {"this_calculation": ["VASP, PBE single point, 3 runs (2 atoms, light settings): from 5 s (11×11×11 k-mesh) to 10 s (11×11×11 k-mesh, spin-polarised) on 16 vCPUs, summing to 21 s.", "The learned potential PET-OMat, finite-difference Hessian to precondition DFT's relaxation, 2 runs (2 atoms): 7 s each on 4 vCPUs (AMD EPYC).", "VASP, PBE relaxation, 2 runs (2 atoms, 2 steps): 10 s (12×12×12 k-mesh) and 19 s (16×16×16 k-mesh) on 16 vCPUs.", "VASP, PBE single point with band energies (2 atoms, 12×12×12 k-mesh, bands at 145 k-points): 9 s on 16 vCPUs (AMD EPYC).", "Together these used 17 vCPU-minutes."]}}